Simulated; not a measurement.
{"material": "amorphous SrO on monolayer MoSe₂", "family": "amorphous insulators on monolayer channels", "design": {"channel": "MoSe2", "host": "Sr", "guest": null, "share": 0.4, "nitrogen": 0}, "what": "one periodic stack of partly crystallised SrO and monolayer MoSe₂, with two interfaces", "formula": "Mo12Sr60H8O64Se24", "method": "A stack is periodic, with one perfect trigonal prismatic sheet of 12 formula units between the two faces of a film of the insulator. The film was melted and quenched alone by the learned potential PET-MAD, with every mass set to 25 u, and four hydrogens on each face, which extra anions balance (two H₂O in an oxide). Restraints kept it within 21 Å, the anions apart, and each hydrogen on an anion near its face. That potential, with D3's dispersion, laid the sheet on the film and set the stack's height. Then r²SCAN+rVV10 relaxed its atoms for up to about eight steps at Γ, and r²SCAN at one other k-point lined up the sheet and the film's middle by the potentials at their atoms. The insulator's edges are medians over 6 cells of the glass alone, which PET-MAD quenched and r²SCAN relaxed. They are from PBE0 with 1/ε∞ of exact exchange, in one snapshot of PET-MAD's zero-point and 300 K vibrations. The sheet is cut from the 2H crystal, as r²SCAN+rVV10 relaxes that. Its edges are the free sheet's in HSE06, each moved as spin–orbit coupling moves r²SCAN's. The code is our DFT code, but for the crystal, the spin–orbit shifts and the glass's ε∞, which are VASP's.", "check_against_measurements": {"summary": "This method failed its check, against 20 barriers for holes by photoemission on MoS₂ and WS₂ of one or more layers. A change of insulator was 1.31 eV off (root mean square), where 0.5 was allowed and predicting no change gives 1.28. The values were 1.0 eV off, and the worst, one each of TiO₂ and ZnO, 2.5 eV. Three changes of channel on silica were 0.95 eV off, against 0.57. Six conduction edges by internal photoemission were from 0.4 eV too low to 1.4 eV too high. These figures are from before hydrogen was tethered to the anions in the melt. The channel's gap, which the barrier for electrons subtracts, is unchecked, as are the density, the permittivity and the bonds.", "properties": {}}, "caveats": ["The barriers rest on the dipoles of the film's faces, which the potential and the assumed amount of hydrogen set, and the standard errors leave that out. The potential feels no long-range field, and nothing keeps a film unpolarised. So a stack's barriers are for the film's middle, between faces whose own can differ by 2 eV. An insulator that is grown on a sheet may meet it quite differently, and its screening of the sheet's gap isn't included.", "A stack has a gap if r²SCAN gives it over 0.3 eV at its one k-point. The others are averaged in, and the mean is unsound if they are the majority.", "By our own rule, a cell is partly crystallised if its cations' strongest Bragg peak is over half a perfect crystal's. Glassy ones have 0.15 to 0.4 of it, and some lie between.", "The hybrid's gaps of these glasses can miss those of real films by about 2 eV either way. Silica's is 9.9 eV against a measured 8.9 (Afanas'ev and Stesmans, 2000).", "The quick quench leaves defects in some films, such as molecules of water, or silicon with under four anions."], "caution": "Some of these results are doubtful; see the notes after them.", "this_stack": {"electron_barrier_ev": 1.747, "hole_barrier_ev": 0.58, "r2scan_gap_at_one_k_point_ev": 0.781}, "mean_of_all_stacks": {"electron_barrier_ev": 2.133, "hole_barrier_ev": 0.194, "percent_with_a_gap": 53.333}, "partly_crystallised": true, "strongest_bragg_peak_of_the_cations": 0.979, "closest_pair_across_without_hydrogen": {"atoms": "Se–O", "angstrom": 2.76}, "hydrogens_on_no_anion": 0, "oxygens_with_two_or_more_hydrogens": 0, "quench_ps": 14.4, "structure_from_learned_potential": {"lattice_angstrom": [[11.46, 0.0, 0.0], [-5.73, 9.924, 0.0], [0.0, 0.0, 28.16]], "sites_fractional": [["Mo", 0.1571, 0.6677, 0.0544], ["Se", 0.8225, 0.3325, 0.9968], ["Se", 0.8233, 0.3346, 0.1142], ["Mo", 0.3247, 0.9994, 0.0544], ["Se", 0.9892, 0.6655, 0.9953], ["Se", 0.9887, 0.6665, 0.112], ["Mo", 0.1556, 0.1675, 0.0547], ["Se", 0.8232, 0.8341, 0.9959], ["Se", 0.8221, 0.8346, 0.1125], ["Mo", 0.3235, 0.4994, 0.0554], ["Se", 0.9894, 0.1673, 0.9957], ["Se", 0.9885, 0.1669, 0.1135], ["Mo", 0.4885, 0.833, 0.0551], ["Se", 0.1563, 0.4987, 0.9963], ["Se", 0.1565, 0.5009, 0.1133], ["Mo", 0.4873, 0.3315, 0.0551], ["Se", 0.1574, 0.0009, 0.9956], ["Se", 0.1577, 0.9986, 0.1112], ["Mo", 0.6562, 0.6671, 0.0544], ["Se", 0.3227, 0.3329, 0.9957], ["Se", 0.3223, 0.333, 0.1142], ["Mo", 0.8232, 0.0015, 0.0546], ["Se", 0.4893, 0.6666, 0.9962], ["Se", 0.4907, 0.6672, 0.1137], ["Mo", 0.6552, 0.1679, 0.0561], ["Se", 0.3236, 0.8332, 0.9953], ["Se", 0.3225, 0.833, 0.1138], ["Mo", 0.8227, 0.4991, 0.0547], ["Se", 0.4897, 0.1673, 0.9962], ["Se", 0.4872, 0.1658, 0.1146], ["Mo", 0.9894, 0.8329, 0.0538], ["Se", 0.6549, 0.4988, 0.9968], ["Se", 0.6548, 0.4994, 0.1132], ["Mo", 0.9892, 0.3328, 0.0552], ["Se", 0.6546, 0.0025, 0.9975], ["Se", 0.6554, 0.9994, 0.1141], ["Sr", 0.6664, 0.146, 0.2653], ["Sr", 0.4228, 0.6818, 0.68], ["Sr", 0.9453, 0.0533, 0.6448], ["Sr", 0.5671, 0.3061, 0.7159], ["O", 0.0812, 0.026, 0.8291], ["Sr", 0.1953, 0.5644, 0.7845], ["O", 0.982, 0.4638, 0.4224], ["Sr", 0.0569, 0.9387, 0.75], ["O", 0.7918, 0.7616, 0.7622], ["O", 0.574, 0.985, 0.5572], ["Sr", 0.3144, 0.7958, 0.5765], ["O", 0.1971, 0.5722, 0.3194], ["O", 0.6807, 0.8535, 0.9099], ["Sr", 0.1188, 0.7522, 0.3053], ["Sr", 0.3529, 0.5376, 0.5073], ["Sr", 0.609, 0.0537, 0.6448], ["O", 0.5667, 0.6373, 0.8626], ["O", 0.1199, 0.1025, 0.2075], ["O", 0.6408, 0.2347, 0.8904], ["Sr", 0.9924, 0.8476, 0.2055], ["O", 0.8001, 0.098, 0.4554], ["Sr", 0.1783, 0.5121, 0.2337], ["O", 0.8721, 0.2438, 0.6248], ["O", 0.9117, 0.9851, 0.5575], ["O", 0.6881, 0.8752, 0.658], ["O", 0.0262, 0.2059, 0.3509], ["O", 0.0593, 0.6153, 0.5921], ["O", 0.9452, 0.3836, 0.7925], ["Sr", 0.8339, 0.1666, 0.5416], ["Sr", 0.0581, 0.2797, 0.4381], ["O", 0.0471, 0.9218, 0.2872], ["Sr", 0.5374, 0.9077, 0.4732], ["Sr", 0.7195, 0.9371, 0.7451], ["Sr", 0.8448, 0.8444, 0.851], ["Sr", 0.2768, 0.0541, 0.6458], ["O", 0.281, 0.7257, 0.4896], ["Sr", 0.709, 0.2096, 0.8135], ["Sr", 0.1678, 0.1669, 0.5416], ["Sr", 0.1315, 0.4254, 0.6104], ["O", 0.2431, 0.9841, 0.5578], ["O", 0.0965, 0.3547, 0.5232], ["Sr", 0.9826, 0.7953, 0.5764], ["O", 0.6503, 0.4657, 0.4212], ["O", 0.263, 0.3392, 0.2518], ["O", 0.4642, 0.0965, 0.4537], ["O", 0.7598, 0.3545, 0.5233], ["O", 0.3193, 0.4667, 0.4207], ["Sr", 0.7618, 0.6817, 0.6795], ["Sr", 0.3318, 0.1518, 0.2629], ["Sr", 0.3854, 0.9394, 0.7493], ["O", 0.0821, 0.6791, 0.2212], ["Sr", 0.8708, 0.5673, 0.7841], ["O", 0.3527, 0.2047, 0.3486], ["O", 0.6124, 0.7259, 0.4893], ["Sr", 0.5251, 0.533, 0.2263], ["Sr", 0.8731, 0.9092, 0.473], ["O", 0.6228, 0.4015, 0.7959], ["O", 0.3519, 0.8727, 0.6616], ["O", 0.4981, 0.5005, 0.6951], ["O", 0.3931, 0.9556, 0.2796], ["Sr", 0.5404, 0.5692, 0.7803], ["O", 0.4063, 0.6491, 0.227], ["Sr", 0.2472, 0.6545, 0.4037], ["O", 0.4165, 0.0115, 0.8355], ["O", 0.4094, 0.3388, 0.8919], ["Sr", 0.7948, 0.7651, 0.3026], ["Sr", 0.4622, 0.4236, 0.6112], ["Sr", 0.5138, 0.8438, 0.8508], ["O", 0.3907, 0.6137, 0.5919], ["O", 0.84, 0.5074, 0.6931], ["O", 0.6811, 0.1995, 0.3516], ["Sr", 0.006, 0.1944, 0.8134], ["Sr", 0.4841, 0.7703, 0.2963], ["O", 0.5441, 0.5796, 0.3185], ["Sr", 0.7245, 0.2805, 0.4383], ["Sr", 0.7946, 0.4244, 0.6106], ["O", 0.9074, 0.3137, 0.2541], ["O", 0.9882, 0.1376, 0.7273], ["O", 0.7235, 0.6132, 0.5918], ["O", 0.7751, 0.6672, 0.2253], ["O", 0.9003, 0.6681, 0.8606], ["O", 0.5371, 0.2435, 0.6258], ["O", 0.1748, 0.8374, 0.3868], ["Sr", 0.8222, 0.4868, 0.2324], ["O", 0.7643, 0.0312, 0.8219], ["O", 0.8331, 0.8329, 0.3887], ["O", 0.9476, 0.7252, 0.4895], ["O", 0.5004, 0.8381, 0.3862], ["Sr", 0.968, 0.1333, 0.2666], ["Sr", 0.7589, 0.0215, 0.3709], ["Sr", 0.1462, 0.788, 0.8585], ["O", 0.2764, 0.6698, 0.8609], ["Sr", 0.2042, 0.9086, 0.4727], ["Sr", 0.0924, 0.6827, 0.6803], ["Sr", 0.0964, 0.0237, 0.3679], ["O", 0.1338, 0.0961, 0.4546], ["O", 0.1705, 0.5051, 0.6938], ["Sr", 0.6848, 0.5363, 0.5076], ["O", 0.1342, 0.7612, 0.7668], ["O", 0.5784, 0.3097, 0.253], ["O", 0.4276, 0.3542, 0.5229], ["Sr", 0.9091, 0.315, 0.7109], ["Sr", 0.5776, 0.6523, 0.4045], ["O", 0.7323, 0.9629, 0.287], ["O", 0.2667, 0.3892, 0.8008], ["Sr", 0.4304, 0.0237, 0.3702], ["Sr", 0.0204, 0.5376, 0.5075], ["Sr", 0.3902, 0.2797, 0.4378], ["O", 0.3148, 0.1294, 0.7307], ["Sr", 0.6479, 0.7945, 0.5761], ["Sr", 0.6148, 0.396, 0.3346], ["Sr", 0.4998, 0.1665, 0.5416], ["O", 0.0207, 0.8721, 0.6606], ["Sr", 0.3276, 0.1955, 0.8267], ["Sr", 0.2391, 0.3099, 0.7154], ["Sr", 0.3242, 0.483, 0.8852], ["O", 0.2068, 0.2433, 0.6263], ["Sr", 0.9053, 0.6476, 0.4052], ["Sr", 0.6451, 0.4523, 0.8822], ["Sr", 0.9498, 0.3936, 0.3366], ["O", 0.8745, 0.5673, 0.3197], ["O", 0.4729, 0.7684, 0.7626], ["O", 0.6415, 0.1324, 0.7275], ["Sr", 0.2878, 0.4041, 0.3357], ["H", 0.1141, 0.6908, 0.1889], ["H", 0.3709, 0.9099, 0.2493], ["H", 0.2151, 0.2699, 0.2278], ["H", 0.1321, 0.1357, 0.1754], ["H", 0.4681, 0.0716, 0.8615], ["H", 0.7285, 0.9374, 0.9265], ["H", 0.6523, 0.2059, 0.9211], ["H", 0.6031, 0.6946, 0.8907]]}, "structure_after_r2scan": {"lattice_angstrom": [[11.46, 0.0, 0.0], [-5.73, 9.924, 0.0], [0.0, 0.0, 28.16]], "sites_fractional": [["Mo", 0.1568, 0.6791, 0.0492], ["Se", 0.8226, 0.3454, 0.9909], ["Se", 0.8222, 0.3455, 0.1094], ["Mo", 0.3241, 0.0113, 0.0488], ["Se", 0.9888, 0.6775, 0.9898], ["Se", 0.9891, 0.6777, 0.1079], ["Mo", 0.156, 0.1798, 0.0497], ["Se", 0.8229, 0.8455, 0.9901], ["Se", 0.8225, 0.8465, 0.1085], ["Mo", 0.3241, 0.5111, 0.0504], ["Se", 0.9893, 0.1796, 0.9902], ["Se", 0.988, 0.1784, 0.1084], ["Mo", 0.4897, 0.8449, 0.0493], ["Se", 0.1566, 0.5108, 0.9908], ["Se", 0.1567, 0.5125, 0.1088], ["Mo", 0.4856, 0.3431, 0.05], ["Se", 0.1555, 0.0118, 0.9899], ["Se", 0.1577, 0.0102, 0.1066], ["Mo", 0.6561, 0.6804, 0.0497], ["Se", 0.3232, 0.3436, 0.9896], ["Se", 0.3218, 0.3445, 0.1098], ["Mo", 0.8224, 0.012, 0.0491], ["Se", 0.4895, 0.6782, 0.9903], ["Se", 0.4901, 0.6796, 0.1093], ["Mo", 0.6547, 0.1797, 0.0503], ["Se", 0.3233, 0.8446, 0.9896], ["Se", 0.3236, 0.8453, 0.1083], ["Mo", 0.8228, 0.5116, 0.0499], ["Se", 0.4881, 0.18, 0.9901], ["Se", 0.4869, 0.177, 0.1091], ["Mo", 0.9882, 0.8434, 0.0492], ["Se", 0.654, 0.5114, 0.9922], ["Se", 0.6543, 0.5114, 0.1088], ["Mo", 0.9887, 0.3452, 0.05], ["Se", 0.6559, 0.0136, 0.9906], ["Se", 0.6556, 0.0119, 0.1086], ["Sr", 0.665, 0.1412, 0.2684], ["Sr", 0.4238, 0.6796, 0.6815], ["Sr", 0.9459, 0.0502, 0.6465], ["Sr", 0.5686, 0.3042, 0.7173], ["O", 0.0835, 0.0191, 0.8315], ["Sr", 0.1932, 0.5605, 0.7856], ["O", 0.9829, 0.4612, 0.4236], ["Sr", 0.0583, 0.937, 0.7508], ["O", 0.7939, 0.7592, 0.7652], ["O", 0.5743, 0.9809, 0.5593], ["Sr", 0.3151, 0.7928, 0.5782], ["O", 0.1989, 0.5694, 0.3196], ["O", 0.6771, 0.8648, 0.913], ["Sr", 0.1197, 0.749, 0.3063], ["Sr", 0.3533, 0.5342, 0.5091], ["Sr", 0.6104, 0.0509, 0.6465], ["O", 0.5692, 0.6393, 0.8649], ["O", 0.1146, 0.0997, 0.2069], ["O", 0.6333, 0.2289, 0.8915], ["Sr", 0.9909, 0.8445, 0.2057], ["O", 0.8003, 0.0947, 0.4571], ["Sr", 0.1763, 0.5059, 0.235], ["O", 0.872, 0.2388, 0.6271], ["O", 0.9117, 0.9811, 0.5595], ["O", 0.6882, 0.8706, 0.6609], ["O", 0.0258, 0.2026, 0.3522], ["O", 0.0591, 0.6108, 0.5943], ["O", 0.9451, 0.378, 0.7942], ["Sr", 0.8344, 0.163, 0.5434], ["Sr", 0.0578, 0.2754, 0.4403], ["O", 0.0468, 0.9187, 0.2872], ["Sr", 0.5376, 0.9039, 0.4752], ["Sr", 0.7214, 0.9362, 0.7473], ["Sr", 0.8459, 0.8396, 0.8517], ["Sr", 0.2778, 0.0517, 0.6471], ["O", 0.2812, 0.7223, 0.491], ["Sr", 0.711, 0.2069, 0.8146], ["Sr", 0.1682, 0.1634, 0.5435], ["Sr", 0.1325, 0.4224, 0.612], ["O", 0.2433, 0.9806, 0.5597], ["O", 0.0969, 0.3511, 0.525], ["Sr", 0.983, 0.7921, 0.578], ["O", 0.6503, 0.4628, 0.4225], ["O", 0.2614, 0.3339, 0.2531], ["O", 0.4645, 0.0926, 0.4552], ["O", 0.7601, 0.3511, 0.525], ["O", 0.3195, 0.4634, 0.4219], ["Sr", 0.7627, 0.6799, 0.681], ["Sr", 0.3294, 0.1468, 0.2654], ["Sr", 0.3857, 0.9385, 0.75], ["O", 0.0813, 0.6764, 0.2205], ["Sr", 0.8717, 0.5643, 0.785], ["O", 0.3526, 0.2009, 0.3499], ["O", 0.613, 0.7226, 0.4907], ["Sr", 0.5241, 0.5257, 0.2292], ["Sr", 0.873, 0.905, 0.4749], ["O", 0.6209, 0.3972, 0.7986], ["O", 0.3518, 0.8691, 0.664], ["O", 0.4986, 0.4971, 0.6974], ["O", 0.3921, 0.9515, 0.281], ["Sr", 0.5422, 0.5696, 0.7813], ["O", 0.4054, 0.6436, 0.2265], ["Sr", 0.2469, 0.6501, 0.4055], ["O", 0.4141, 0.0074, 0.8375], ["O", 0.41, 0.3372, 0.8986], ["Sr", 0.7944, 0.7605, 0.3038], ["Sr", 0.4633, 0.4211, 0.6128], ["Sr", 0.5042, 0.8378, 0.8502], ["O", 0.3907, 0.61, 0.5939], ["O", 0.8388, 0.5022, 0.6959], ["O", 0.6819, 0.1972, 0.3529], ["Sr", 0.0098, 0.1904, 0.8151], ["Sr", 0.4822, 0.7641, 0.2975], ["O", 0.5435, 0.5764, 0.3186], ["Sr", 0.7246, 0.2764, 0.4404], ["Sr", 0.7952, 0.4213, 0.6122], ["O", 0.9067, 0.3099, 0.2555], ["O", 0.9875, 0.1315, 0.7305], ["O", 0.7238, 0.6095, 0.5939], ["O", 0.7757, 0.6639, 0.2251], ["O", 0.8964, 0.6616, 0.8632], ["O", 0.5373, 0.2393, 0.6282], ["O", 0.1739, 0.8338, 0.3877], ["Sr", 0.8224, 0.4824, 0.2352], ["O", 0.7669, 0.0268, 0.8267], ["O", 0.8342, 0.8299, 0.3895], ["O", 0.9477, 0.7216, 0.491], ["O", 0.5005, 0.8342, 0.3872], ["Sr", 0.9667, 0.1289, 0.2688], ["Sr", 0.7584, 0.0164, 0.3731], ["Sr", 0.1454, 0.7885, 0.8579], ["O", 0.2731, 0.6666, 0.863], ["Sr", 0.2043, 0.9046, 0.4746], ["Sr", 0.0925, 0.6794, 0.6815], ["Sr", 0.0946, 0.0182, 0.3699], ["O", 0.1337, 0.0925, 0.456], ["O", 0.1702, 0.4996, 0.6965], ["Sr", 0.6853, 0.533, 0.5094], ["O", 0.1315, 0.7551, 0.7693], ["O", 0.5773, 0.3073, 0.2546], ["O", 0.4278, 0.3505, 0.5247], ["Sr", 0.9109, 0.3119, 0.7122], ["Sr", 0.5771, 0.6482, 0.4062], ["O", 0.7314, 0.9584, 0.289], ["O", 0.2695, 0.3852, 0.8045], ["Sr", 0.4298, 0.0186, 0.3722], ["Sr", 0.0206, 0.534, 0.5093], ["Sr", 0.3899, 0.2754, 0.44], ["O", 0.315, 0.126, 0.7335], ["Sr", 0.6486, 0.7916, 0.578], ["Sr", 0.6139, 0.3906, 0.3369], ["Sr", 0.5004, 0.1631, 0.5434], ["O", 0.0209, 0.8677, 0.6628], ["Sr", 0.3303, 0.193, 0.8294], ["Sr", 0.241, 0.3076, 0.7169], ["Sr", 0.3257, 0.4853, 0.8853], ["O", 0.2069, 0.2393, 0.6289], ["Sr", 0.9057, 0.6439, 0.4069], ["Sr", 0.6507, 0.4532, 0.8825], ["Sr", 0.9497, 0.3893, 0.3385], ["O", 0.8745, 0.5642, 0.3201], ["O", 0.4724, 0.7639, 0.7652], ["O", 0.6426, 0.1268, 0.7307], ["Sr", 0.2859, 0.3979, 0.3378], ["H", 0.1272, 0.6953, 0.1903], ["H", 0.3717, 0.9063, 0.2506], ["H", 0.2126, 0.2639, 0.2293], ["H", 0.1281, 0.1378, 0.1755], ["H", 0.4701, 0.0694, 0.8627], ["H", 0.7289, 0.9563, 0.9009], ["H", 0.6534, 0.1895, 0.9181], ["H", 0.6085, 0.71, 0.8893]]}, "definitions": "The barrier for holes is the channel's valence edge less the insulator's, and that for electrons is the insulator's conduction edge less the channel's. By our own rule, the glass's valence edge passes over one filled level for every 20 anions, which in oxides usually puts it 0.2 to 0.7 eV under the highest, and with nitrogen can put it further. Its conduction edge passes over up to as many empty levels that are spread over fewer than ten atoms.", "notes_on_the_results": {"caveats": ["Half or more of this design's stacks partly crystallised, so its mean barriers aren't those of a wholly amorphous insulator."]}, "run_times": ["r²SCAN and HSE06 on the channel in our DFT code, 2 runs (3 to 12 atoms): 10 to 58 s each on 16 vCPUs (AMD EPYC).", "melt, quench and vibrations of the glass with PET-MAD, 6 runs (100 atoms): 852 to 1,405 s each on 4 vCPUs (AMD EPYC, Intel Xeon).", "r²SCAN relaxation of the glass in our DFT code, 6 runs (100 atoms): 129 to 1,080 s each on 16 vCPUs (AMD EPYC, Intel Xeon).", "levels of the glass in our DFT code, once with HSE06 and twice with dielectric-dependent PBE0, 6 runs (100 atoms): 289 to 394 s each on 16 vCPUs (AMD EPYC, Intel Xeon).", "melt and quench of the film with PET-MAD, 16 runs (132 atoms): 1,066 to 2,037 s each on 4 vCPUs (AMD EPYC, Intel Xeon).", "relaxation of the sheet on the film with PET-MAD and D3, 16 runs (168 atoms): 141 to 569 s each on 4 vCPUs (AMD EPYC, Intel Xeon).", "r²SCAN+rVV10 relaxation of the stack in our DFT code, 15 runs (168 atoms): 93 to 195 s each on 16 vCPUs (AMD EPYC, Intel Xeon).", "r²SCAN+rVV10 relaxation of the stack in our DFT code, with no result as it stopped with an error, 2 runs: 279 to 289 s each on 16 vCPUs (AMD EPYC, Intel Xeon)."]}